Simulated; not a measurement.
{"formula": "Sr4LaZn5", "space_group": "P4/mmm", "property": "Bader charges", "method": {"name": "r²SCAN, with Bader's analysis of the density", "program": "our DFT code", "known_error": "In our tests on over 100 crystals, our DFT code's and VASP's mean charges of an element differed by 0.01 e in the median, and by about 0.3 e at most, in perchlorates, where our DFT code's match a calculation with all the electrons."}, "notes": ["Sites are numbered by element in the order of the structure's list, and are given only where an element's atoms differ by 0.05 e or more.", "A Bader charge is not an oxidation state: in a salt it's usually smaller, and in an alloy it also counts how the atoms share the space.", "Our own script averages the atoms' charges, and gives any maximum of the density on a bond between two like atoms of a non-metal or metalloid to those atoms.", "Electrons between the atoms, as in an electride, count as an atom's unless the density has a maximum there."], "caution": "The crystal's structure or ground state is in some doubt; see the notes after the results.", "values": {"mean_charges_e": {"Sr": 1.23, "La": 1.13, "Zn": -1.21}, "charges_of_unlike_sites_e": {"Zn1": -1.23, "Zn2": -1.17, "Zn3": -1.24}, "mean_basin_volumes_Å3": {"Sr": 22.0, "La": 26.4, "Zn": 34.5}}, "structure": {"cell": {"a": 3.856, "c": 19.288}, "sites": [["Sr", "2g", 0, 0, 0.1967], ["Sr", "2g", 0, 0, 0.3988], ["La", "1a", 0, 0, 0], ["Zn", "1d", 0.5, 0.5, 0.5], ["Zn", "2h", 0.5, 0.5, 0.0903], ["Zn", "2h", 0.5, 0.5, 0.2989]], "relaxed_in": "r²SCAN", "starting_structure": "a calculated one from the Alexandria database"}, "ground_state": {"method": "r²SCAN", "program": "our DFT code", "energy_above_hull_meV_per_atom": 43, "magnetic_order": "ferromagnetic", "kind_of_order_is_decided_in_this_method": false}, "notes_on_the_results": {"notes": ["The remaining notes are on the crystal's structure and ground state.", "The magnetic order is undecided, since a rougher run with opposed spins, which are slight within the atomic spheres, ended near or below parallel spins and wasn't followed up. DFT often gives a metal weak moments that the real one lacks, so this one's may not be real."]}, "run_times": {"this_property": ["Our DFT code, r²SCAN single point with Bader charges (10 atoms, 324 k-points, spin-polarised): 24 s on 16 vCPUs (AMD EPYC)."]}}